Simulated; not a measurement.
{"formula": "Mg3Bi2", "space_group": "P-3m1", "property": "point defect", "of": {"defect": "Li on Mg's site", "site": ["Mg", "1a", 0, 0, 0]}, "method": {"name": "r²SCAN+rVV10 supercell at one k-point, searched from several starting structures in PBEsol, corrected for its size, and set against HSE06's band edges", "program": "VASP 6.6.1, with our DFT code for the band edges and the permittivity, and pydefect 0.10.1 for the correction", "known_error": "Twenty-four acceptors' levels were 0.26 eV from measured ones on average, and mostly too deep; formation energies were 0.5 eV off for Schottky and Frenkel pairs, nearly all in halides, and a like calculation of neutral oxygen vacancies was 0.8 eV off."}, "notes": ["Only the nearest neighbours are listed, so longer bonds may be left out.", "The remaining notes are on the crystal's structure and ground state.", "Without spin–orbit coupling, the gap in r²SCAN+rVV10 of a compound of Pb, Bi or Po can be far wider than the real one, as it is in PbTe and Bi₂Te₃.", "With spin–orbit coupling a gap in r²SCAN+rVV10 is usually too narrow, so it needn't be nearer the real one than the gap without."], "caution": "Some of these results are doubtful; see the notes after them.", "values": {"host_band_gap_eV": 0.24, "stable_charges": [0, -1], "transition_levels": [{"charges": "0/-1", "above_valence_band_eV": 0.0, "below_conduction_band_eV": 0.24, "kind": "shallow acceptor"}], "formation_energy_with_fermi_level_at_valence_band_top_eV": {"0": 0.17, "-1": 0.17}, "formation_energy_with_fermi_level_in_mid_gap_eV": 0.05, "growth_for_these_energies": {"favours_the_defect": "most", "chemical_potentials_from_elements_at_0_K_eV": {"Li": -1.06, "Mg": -0.52}, "in_equilibrium_with": ["elemental Bi", "solid LiMgBi from the Materials Project"]}}, "structure": {"cell": {"a": 4.647, "c": 7.373}, "sites": [["Mg", "1a", 0, 0, 0], ["Mg", "2d", "1/3", "2/3", 0.3711], ["Bi", "2d", "1/3", "2/3", 0.7773]], "relaxed_in": "r²SCAN+rVV10", "starting_structure": "a calculated one from the Materials Project"}, "ground_state": {"method": "r²SCAN+rVV10", "program": "our DFT code", "energy_above_hull_meV_per_atom": 0, "magnetic_order": "none"}, "notes_on_the_results": {"notes": ["Charges from +1 to −1 were calculated, in a supercell of 50 atoms whose images lie 10.9 Å apart. There, at one mean-value k-point, away from Γ, VASP relaxed nine defect structures with PBEsol, and then, with r²SCAN+rVV10, the best at each charge that the defect held. A relaxation stops, often at its first step in the second functional, once it is predicted to gain under 4 meV more in the first or 8 meV in the second, and that gain is counted. One that runs out of steps may have up to 50 meV left. The size correction (after Kumagai and Oba) uses a static permittivity of 27 to 31 by axis, from our DFT code's perturbation theory with r²SCAN. That functional gives this crystal a direct gap of only 0.47 eV, so the permittivity is a rough one, from a coarse k-mesh that avoids the points of high symmetry. Of two sites it is on the one that is lowest at a charge of −1, by 0.16 eV in PBEsol. Its other charges were started only there, and on another site its levels may differ.", "Aligned by the mean electrostatic potential, HSE06's valence-band top lies 0.14 eV below r²SCAN+rVV10's, and its conduction-band bottom 0.08 eV below r²SCAN+rVV10's, whose gap is 0.19 eV with the supercell's settings. Spin–orbit coupling is left out, and may narrow that gap by up to about 1 eV. Unless it is said below, a deep level stays put while those edges move, so its depth changes by that edge's shift.", "The level (0/−1) is shallow: no deeper state of its hole was found by a search that began in PBEsol, and a hydrogen-like model with a calculated band mass of 0.2 free-electron masses binds it by under 0.01 eV.", "At a charge of −1, it has 6 Bi at 3.15 to 3.19 Å and 6 Mg at 3.78 to 3.82 Å, where Mg had 6 Bi at 3.15 Å and 6 Mg at 3.83 Å.", "With the Fermi level less than 0.07 eV below the conduction-band bottom its energy is below zero, so it would form until it had pushed the Fermi level back.", "The remaining notes are on the crystal's structure and ground state.", "Spin–orbit coupling takes the ground state's density of states at the Fermi level from 0.00 to 0.03 per eV per atom."]}, "run_times": {"this_property": ["Our DFT code, r²SCAN single point, 2 runs (5 atoms): 4 s (75 k-points) and 11 s (320 k-points) on 4 vCPUs (Intel Xeon).", "Our DFT code, r²SCAN single point with band energies, 4 runs (5 atoms, 240 k-points): from 4 s (bands at 4 k-points) to 10 s (bands at 118 k-points) on 4 vCPUs, summing to 24 s.", "Our DFT code, HSE06 single point with band energies, 4 runs (5 atoms, 144 k-points): from 16 s (bands at 2 k-points) to 49 s (bands at 4 k-points) on 16 vCPUs, summing to 2.3 min.", "Our DFT code, r²SCAN single point with band energies (5 atoms, 196 k-points, bands at 4 k-points): 6 s on 4 vCPUs (Intel Xeon).", "Our DFT code, r²SCAN DFPT permittivity and Born charges with their ground state (5 atoms, 75 k-points): 2.3 min on 4 vCPUs (Intel Xeon).", "Our DFT code, r²SCAN DFPT Γ-point phonons with their ground state (5 atoms, 75 k-points): 4.1 min on 4 vCPUs (Intel Xeon).", "pydefect, finite-size charge corrections, 8 runs: 2 to 3 s each on 4 vCPUs (AMD EPYC), summing to 17 s.", "Its runs, timed or not, include those on the perfect crystal, and any on an element, but not those behind its hull of competing phases."]}}